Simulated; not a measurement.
{"formula": "Ag5TeO6", "space_group": "C2/m", "property": "optical response and colour of a metal", "method": {"name": "r²SCAN", "program": "dft", "known_error": "In our tests on 21 metals, its reflectance near 633 nm missed the measured one by 4 percentage points in the median, but by 19 to 28 in copper, TiN and AuAl₂, and in an earlier test by 38 in VN."}, "notes": ["The spectrum is that of independent particles, without local fields or spin–orbit coupling. The free electrons' damping isn't calculated, but taken as 0.1 eV. The transitions between bands are smeared by 0.1 eV, and their lifetimes, which would smooth peaks and dips, are left out.", "A reflectance is a flat surface's at normal incidence, and the colour is that of its mirror reflection in daylight. They and ε are means over polarisations. The film is free-standing and has that mean ε, and the sunlight is AM1.5G. The sphere is far smaller than the wavelength, and a value for a range is a mean over photon energy.", "r²SCAN puts the filled d bands of Ag too high, so any transitions from them begin too low, in a true metal by some tenths of an eV.", "The lowest plasmon is taken as the first energy at which ε₁ rises through zero with an ε₂ under 2, or under 5 if that zero is sharp."], "caution": "The crystal's structure or ground state is in some doubt; see the notes after the results.", "values": {"unscreened_plasma_energy_of_free_electrons_eV": 1.79, "least_unscreened_plasma_energy_over_polarisations_eV": 0.54, "polarisation_of_plasmon_and_onset": "in the direction in which the crystal conducts best", "lowest_plasmon_eV": null, "interband_onset_eV": null, "reflectance_percent": {"450 nm": 16, "550 nm": 17, "633 nm": 16, "650 nm": 15}, "permittivity_at_633_nm": {"ε1": 4.1, "ε2": 2.2}, "interband_ε2": {"0.5 eV": 20, "0.75 eV": 13, "1 eV": 4.2, "1.25 eV": 2.7, "1.5 eV": 1.9, "2 eV": 2.2, "3 eV": 2.5, "5 eV": 3.0}, "colour_CIELAB": {"L*": 48, "a*": -2, "b*": 0, "C*": 2}, "sunlight_absorbed_by_an_opaque_piece_percent": 75, "daylight_through_a_10_nm_film_percent": 75, "width_of_hyperbolic_range_eV": 0.38, "absorption_of_a_small_sphere_in_water_um2_per_um3": {"400 to 700 nm": 10, "700 to 1350 nm": 14}, "mean_interband_ε2_from_800_to_2500_nm": 7.6}, "structure": {"cell": {"a": 6.084, "b": 10.015, "c": 5.943, "beta": 116.1}, "sites": [["Ag", "2a", 0, 0, 0], ["Ag", "4g", 0, 0.3286, 0], ["Ag", "4h", 0, 0.1709, 0.5], ["Te", "2d", 0, 0.5, 0.5], ["O", "4i", 0.2912, 0, 0.67], ["O", "8j", 0.2065, 0.3627, 0.7317]], "relaxed_in": "r²SCAN", "starting_structure": "a calculated one from the Alexandria database"}, "ground_state": {"method": "r²SCAN", "program": "dft", "energy_above_hull_meV_per_atom": 12, "magnetic_order": "none"}, "notes_on_the_results": {"notes": ["The free electrons' plasma energy is 1.79 eV (2.9 at 56° from a, 0.9 along b and 0.5 at 30° from c). The plasmon is given for light polarised in the direction in which the crystal conducts best. That polarisation's ε₁ first rises through zero at 1.49 eV, but with an ε₂ of 2.1 that is too damped to count as a plasmon. With such a loss a zero counts only if its width is under a fifth of its energy, and this one's width is 0.53 eV. That polarisation has no plasmon up to 24 eV.", "Up to 8 eV, the mean ε₂ of the transitions between bands has local peaks of 21 at 0.6 eV and 3.6 at 6.2 eV. For light polarised in the direction in which the crystal conducts best, the ε₂ of the transitions between bands is already over 1 at 0.3 eV, the lowest energy that is looked at, so no onset is given.", "At 633 nm, depending on the polarisation, the reflectance runs from 11 to 18%, a contrast of 7 points.", "Between 0.5 and 5 eV, a small sphere of it in water absorbs with its most prominent peak at 1.28 eV, where its cross-section for each volume is 21 μm² per μm³ and ε is −2.3 + 3.1i for the polarisation that absorbs most. By 5 eV that cross-section has risen further, to 26. The sphere's plasmon needs ε₁ near −3.5 and a small ε₂.", "From 0.65 eV to 1.03 eV the crystal is hyperbolic: ε₁ is negative for one polarisation and positive for another, and in both larger in size than ε₂. The loss matters least at 0.84 eV, where ε is −11 + 6.7i at 55° from a and 4.1 + 1.2i at 29° from c. Its lower end is set by the negative ε₁, and just beyond it ε is −18 + 19i at 51° from a. Its upper end is set by the negative ε₁, and just beyond it ε is −4.6 + 4.6i at 55° from a.", "The remaining notes are on the crystal's structure and ground state.", "Another structure of this formula, one built by analogy with a form of Ag₅IO₆, in space group R-3c, lies 6 meV per atom below the crystal.", "By the formula's charges, there are holes on its Ag or its anions, which r²SCAN may spread too far. So the real crystal may have moments or a gap, as most other salts with such holes do in our calculations."]}, "run_times": {"this_property": ["r²SCAN single point with independent-particle optics (12 atoms, 360 k-points, 125 bands, k·p interpolation between the k-points): 38 s on 16 vCPUs (AMD EPYC)."]}}